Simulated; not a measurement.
{"what": "One Kr atom of 25 eV hits Si(100)-(2×1), with one Cl on each dimer atom, along the normal, as an ion from a plasma would", "aimed_at": "point 1 of an evenly scattered sequence", "series": "Other records change one of the energy, the projectile, the angle, the aim and the surface.", "method": "Born–Oppenheimer dynamics on r²SCAN forces from plane-wave PAW DFT in VASP, at a cutoff of 400 eV, with the PAW files Si_GW, H_GW, Cl_h and Kr_GW, the Γ point, Gaussian smearing of 0.08 eV and no dipole correction. Our script moved the atoms by velocity Verlet, with a varying time step. The slab was relaxed in r²SCAN, to forces of 0.03 eV/Å, and starts at rest, with no thermal or zero-point motion. The Kr arrives as a neutral atom with 25 eV far from the surface, and stands for an ion that has been neutralised on its way in. The atoms at the slab's back are on weak springs, with friction and a mass of at least 16 daltons, so that they take up the shock as a deep solid would. Atoms over 6.1 Å to the side of the first contact have a weaker friction, which takes up what would have spread sideways, unless the projectile has touched them or they're off their sites. Spin-polarised states are tried as atoms come loose. They're also tried every 70 steps while a bond is broken. From 701 fs on, up to 32 more trials come every four steps while a recoil of B, C, N, O, S, Se, Mo or W that has been torn from its bonds has no moment, or has come back with a high spin (when a lower one is tried), and up to 20 of them every ten steps while a bond is broken and there's no spin. A torn recoil counts as loose. If a trial's state is lower, and the atom or group that gains the moment is loose, that gets the difference back as motion, having been pulled back by too high a state. Otherwise the difference is lost. Whatever comes clear of the slab is taken out of the cell, and its energy is corrected for the rest of its way by calculating it and the slab apart. The run ends 60 fs after the last atom had 1 eV or was on its way out, or at a limit of time or steps. It goes on for up to 510 fs after the hardest collision while a halogen, or a projectile heavier than He, is driven in and most of the energy is potential, since it may then rebound. This one reached its limit at 701 fs, and was continued while something was on its way out, for up to half as long again. If a bond has changed, an atom other than H is over 2 Å from its place, or the slab has gained or lost an atom, it's then relaxed with its back held, which is a sudden quench.", "surface": "The slab was cut from the bulk crystal, with 7 atomic layers and an H-capped back. The lowest 2 layers and their H are held. For this impact it was repeated sideways, to 2 times the area and thickened by 2.7 Å of its crystal. The cell is Si₁₄₄Cl₁₆H₃₂, over 236 Å², and 13.6 Å thick. Here only 64 atoms count as its back, and the rest are free.", "known_errors": "This is one trajectory, and no yield or mean. The first collision changes smoothly with the aim and the energy, but what leaves and what damage stays can change wholly with a shift of a few tenths of an Å, as a real surface's vibrations would bring. The surface is undamaged, where one under a plasma is soon disordered. The electrons stay in their ground state, so an ion's neutralisation energy and any heating of the electrons are left out. Along the part of its path that lies no more than 1 Å outside the slab, Lindhard and Scharff's formula puts the projectile's loss to them at 2.3 eV (9% of its energy), which is only a rough guide for so slow an atom. The usual cells' sizes and frictions were tested with the learned potential NEP89 and a ZBL repulsion, on 780 impacts of Ar at 25 to 75 eV on 13 surfaces, against cells of about 800 to 1,500 atoms, which for the amorphous ones were wider but no deeper. The projectile's fate was the same in 97%, and the energy that it kept differed by a mean 0.4% of the impact's. Where either cell lost an atom off its top, both lost as many in about 70%. The counts of broken bonds differed by 28% of their mean. This sort of impact hasn't been checked against measurements.", "doubts": ["Some of these results are doubtful; see the notes after them."], "depths": "Depths count down from the host's top, which is the highest atom of its own elements in the slab at rest, outside any loose molecule, and are negative above that. Bonds are judged by distance.", "first_atoms_near_the_line_of_flight_in_r²SCAN": [{"atom": "Si", "depth_Å": 1.21, "off_the_line_by_Å": 1.91, "bonded_to": "4 Si", "its_shortest_bond_Å": 2.35}, {"atom": "Si", "depth_Å": 2.45, "off_the_line_by_Å": 0.14, "bonded_to": "4 Si", "its_shortest_bond_Å": 2.37}, {"atom": "Si", "depth_Å": 3.84, "off_the_line_by_Å": 1.84, "bonded_to": "4 Si", "its_shortest_bond_Å": 2.37}, {"atom": "Si", "depth_Å": 6.65, "off_the_line_by_Å": 1.81, "bonded_to": "4 Si", "its_shortest_bond_Å": 2.34}], "the_hardest_collision": {"about": "The step with the greatest force on the projectile, before anything had left. Its potential energy counts from the slab at rest and the projectile far away, and is a single point in each method on r²SCAN's structures. ", "fs": 83.3, "depth_Å": 0.94, "nearest_atom": "Si", "distance_Å": 1.9, "r²SCAN_force_eV_per_Å": 13.3, "the_projectile's_kinetic_energy_eV": 7.86, "potential_energy_eV": {"r²SCAN": 11.9, "r²SCAN+rVV10": 11.64, "PBEsol": 10.81, "RPBE": 12.52}, "the_methods'_spread": "1.71 eV, which is 7% of the impact's energy"}, "starting_structure": {"about": "36 atoms at and beneath the first contact, relaxed in r²SCAN. All places are in Cartesian Å, with x and y from the aim, and z from the host's top. The line of flight crosses x = y = 0 at z = 3.93.", "cell": [[10.872, 10.872, 0.0], [-10.872, 10.872, 0.0], [0.0, 0.0, 27.6]], "r²SCAN_gap_on_these_k-points_eV": 1.22, "atoms": ["Cl -0.15 2.74 1.94", "Cl -2.87 0.03 1.94", "Cl 2.59 0.01 1.93", "Cl -0.13 -2.71 1.93", "Si -0.64 3.23 0.00", "Si -3.36 0.52 0.00", "Si 4.79 -2.20 0.00", "Si 2.08 -4.92 0.00", "Si 3.08 -0.49 0.00", "Si 0.37 -3.21 0.00", "Si -2.35 4.94 0.00", "Si -5.07 2.23 0.00", "Si -1.56 1.44 -1.21", "Si 1.16 4.16 -1.21", "Si -4.28 -1.28 -1.21", "Si 3.87 -4.00 -1.21", "Si 1.29 -1.41 -1.21", "Si 4.01 1.30 -1.21", "Si -1.43 -4.13 -1.21", "Si -4.15 4.02 -1.21", "Si -0.14 0.01 -2.45", "Si 2.58 2.73 -2.45", "Si -2.86 -2.70 -2.45", "Si 2.58 -2.71 -2.69", "Si -2.85 2.73 -2.69", "Si 5.30 0.01 -2.69", "Si 1.22 1.37 -3.84", "Si -1.49 -1.35 -3.84", "Si 3.94 -1.35 -4.02", "Si 1.23 -4.07 -4.02", "Si -1.49 4.08 -4.02", "Si -4.21 1.37 -4.02", "Si 2.56 0.04 -5.29", "Si -0.16 -2.68 -5.29", "Si -0.10 2.70 -5.29", "Si -2.82 -0.02 -5.29"]}, "notes_on_the_results": {"doubts": ["The run reached its limit of time at 701 fs, and was stopped at 977, so more might yet have happened."]}, "run_times": ["r²SCAN relaxation in VASP (192 atoms): 1,309 s on 32 vCPUs (AMD EPYC).", "single points of a free atom or molecule in VASP, in several spin states (r²SCAN) (1 atoms): 33 s on 16 vCPUs (AMD EPYC).", "a leg of a r²SCAN trajectory in VASP, 8 runs (193 atoms): 4,003 to 7,568 s each on 32 vCPUs (AMD EPYC, Intel Xeon).", "single points in VASP (r²SCAN, r²SCAN+rVV10, PBEsol, RPBE), 2 runs (192 to 193 atoms): 635 to 1,271 s each on 32 vCPUs (AMD EPYC).", "single points of a free atom or molecule in VASP, in several spin states (r²SCAN, r²SCAN+rVV10, PBEsol, RPBE) (1 atoms): 46 s on 16 vCPUs (AMD EPYC).", "r²SCAN single point in VASP, with Bader's charges by critic2 (192 atoms): 836 s on 32 vCPUs (Intel Xeon)."]}